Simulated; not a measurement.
{"formula": "InMoO4", "space_group": "P-3m1", "property": "electronic permittivity and Born charges", "method": {"name": "HSE06 perturbation theory, with the ions held, on the structure from r²SCAN+U (U = 2.7 eV on Mo)", "program": "dft", "known_error": "In our tests of HSE06 on 19 crystals without moments, the electronic permittivity was typically 2% from the measured one, and at worst 35% too low."}, "notes": ["The indices and the reflectance, at normal incidence, hold well below the gap and above the vibrations, and the polarisability is by Clausius and Mossotti's relation. A single permittivity is a mean over directions, and the single index and the reflectance follow from the mean electronic permittivity. The principal indices are listed lowest first, and the birefringence is their spread.", "Tensors have x along a and y in the plane of a and b, and a Born tensor is that of the atom at its site's listed position, with a row for each direction of the field. An element's sites are numbered in the structure's order.", "The structure's stability wasn't tested in HSE06.", "The remaining notes are on the crystal's structure and ground state.", "In our tests on oxides, the gap in r²SCAN with a U missed measured ones by 0.5 eV on average, and was about as often too wide as too narrow."], "caution": "The crystal's structure or ground state is in some doubt; see the notes after the results.", "structure": {"cell": {"a": 5.861, "c": 7.31}, "sites": [["In", "1a", 0, 0, 0], ["In", "1b", 0, 0, 0.5], ["Mo", "2d", "1/3", "2/3", 0.2462], ["O", "2d", "1/3", "2/3", 1.0111], ["O", "6i", 0.1665, 0.8335, 0.3221]], "relaxed_in": "r²SCAN+U (U = 2.7 eV on Mo)", "starting_structure": "a calculated one from the Open Quantum Materials Database"}, "values": {"electronic_permittivity": 3.32, "refractive_index": 1.82, "principal_refractive_indices": [1.759, 1.852, 1.852], "birefringence": 0.093, "reflectance_below_the_gap": 0.085, "electronic_polarisability_Å3_per_formula_unit": 11.3, "electronic_permittivity_tensor": [[3.43, 0, 0], [0, 3.43, 0], [0, 0, 3.09]], "born_charges_e": [{"site": "In1", "mean": 1.85, "tensor": [[1.75, 0, 0], [0, 1.75, 0], [0, 0, 2.06]]}, {"site": "In2", "mean": 4.62, "tensor": [[4.62, 0, 0], [0, 4.62, 0], [0, 0, 4.64]]}, {"site": "Mo", "mean": 4.0, "tensor": [[4.39, 0, 0], [0, 4.39, 0], [0, 0, 3.2]]}, {"site": "O1", "mean": -1.17, "tensor": [[-0.68, 0, 0], [0, -0.68, 0], [0, 0, -2.16]]}, {"site": "O2", "mean": -2.02, "tensor": [[-3.07, 1.34, 0.84], [1.34, -1.52, -0.49], [0.67, -0.39, -1.46]]}]}, "ground_state": {"method": "r²SCAN+U", "program": "dft", "energy_above_hull_meV_per_atom": 157, "magnetic_order": "none"}, "notes_on_the_results": {"notes": ["The remaining notes are on the crystal's structure and ground state.", "Another structure of this formula, one from Alexandria in space group Cmmm, lies 149 meV per atom below the crystal."]}, "run_times": {"this_property": ["HSE06 single point (12 atoms, 18 k-points): 8 s on 16 vCPUs (Intel Xeon).", "HSE06 DFPT permittivity and Born charges with their ground state (12 atoms, 18 k-points, further k-points of its own for the field's response): 30 s on 16 vCPUs (Intel Xeon).", "Together these used 10 vCPU-minutes."]}}